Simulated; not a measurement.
{"formula": "LiH", "space_group": "Fm-3m", "property": "relaxed structure and ground state", "method": {"name": "revPBE+D3", "program": "dft", "in_general": "The crystal is relaxed with density functional theory in a plane-wave PAW code, using revPBE+D3, with spin. That is revPBE, a GGA functional, with the D3(BJ) correction for dispersion forces. DFT starts from a learned potential's guess (PET-MAD or PET-OMat) where that lies near the starting structure, and from the starting structure too where the guess goes far. A few collinear magnetic orders are tried wherever a moment survives, and the relaxation keeps the starting symmetry unless such an order lowers it. All this is at 0 K, for perfectly ordered crystals, without zero-point energy, spin–orbit coupling or a Hubbard U."}, "values": {"volume_Å3_per_atom": 6.85, "density_g_per_cm3": 0.96, "formation_energy_eV_per_atom": -0.526, "band_gap_eV": 2.98, "least_direct_gap_eV": 2.98, "magnetic_order": "none"}, "structure": {"cell": {"a": 3.798}, "sites": [["Li", "4a", 0, 0, 0], ["H", "4b", 0.5, 0.5, 0.5]], "relaxed_in": "revPBE+D3", "starting_structure": "a measured one, of the deuterated compound, from the Crystallography Open Database", "before_relaxation": {"space_group": "Fm-3m", "cell": {"a": 4.074}, "sites": [["Li", "4a", 0, 0, 0], ["H", "4b", 0.5, 0.5, 0.5]]}}, "measured": ["Measured at an unlisted temperature: a = 4.074 Å (Wu et al., Acta Crystallographica B, 2007; COD 2102764). That crystal had deuterium in place of hydrogen. The relaxed volume is 19.0% smaller."], "notes_on_the_results": {"notes": ["Relaxed LiH: space group Fm-3m, 2 atoms in the primitive cell, 6.85 Å³ per atom, 0.96 g/cm³", "Neighbours: Li has 6 H at 1.90 Å [LiH₆ octahedron]. H has 6 Li at 1.90 Å. The shortest Li–Li distance is 2.69 Å.", "Formation energy: −0.526 eV per atom, from bcc Li (space group Im-3m) and H₂ molecules.", "Magnetism: no moments survive from a start with parallel spins.", "Band gap (revPBE+D3): 2.98 eV, direct, at X."]}, "run_times": {"this_calculation": ["revPBE+D3 single point, 2 runs (2 atoms): 1 s (8×8×8 k-mesh, spin-polarised) and 1 s (14×14×14 k-mesh) on 4 vCPUs (Intel Xeon).", "revPBE+D3 relaxation (2 atoms, 8×8×8 k-mesh, 5 steps): 1 s on 4 vCPUs (Intel Xeon).", "revPBE+D3 single point with band energies, 2 runs (2 atoms, 9×9×9 k-mesh): 1 s (bands at 12 k-points) and 1 s (bands at 132 k-points) on 4 vCPUs (Intel Xeon).", "s-dftd3, D3 dispersion energies at several volumes (2 atoms): 1 s on 4 vCPUs (AMD EPYC).", "Together these used 20 vCPU-seconds."]}}